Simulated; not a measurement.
{"material": "amorphous Zn₅₃Sn₃₀Si₁₇ oxide", "family": "amorphous oxide semiconductors", "design": {"base": "Zn", "second": "Si", "second_percent": 17, "third": "Sn", "third_percent": 30, "fourth": null, "fourth_percent": 0}, "nominal_atomic_percent": {"O": 59.51, "Si": 6.88, "Sn": 12.15, "Zn": 21.46}, "method": "One cell of this glass, which learned potentials quenched from the melt and DFT then relaxed. One cell's values scatter about the glass's. Springs kept the hot anions from pairing. So fast a quench leaves more disorder than a real glass has, and the composition may really crystallise or unmix. VASP then calculated the cells in r²SCAN+rVV10 at one k-point, without spin. A cell counts as relaxed if no force is over 0.15 eV/Å. A learned potential proposes how the ions follow a strain or a field, and directions in which it slides are pinned. That can leave one cell's modulus a fifth too high. The moduli are Voigt's averages, an upper bound. Neighbours are counted within 1.32 times the cation's usual distance to its three nearest anions, and their means are over the cations. The mean bond length averages each kind of bond's median. The formation energy is from the elements' crystals and molecules, whose runs had their own cutoff and k-meshes, with no correction. The electrons' responses are plain r²SCAN's. The spectrum is of independent electrons on a finer mesh, with the empty bands raised by HSE06's shift. Tauc's line is fitted where α is 30,000 to 200,000 per cm, and no gap is given where it ends well below the cells' lowest transitions. The index is at 633 nm, from ε∞ in a finite field, with that spectrum's dispersion.", "check_against_measurements": {"summary": "Against measurements on dense films and bulk glasses of oxides and oxynitrides, this method's mean error, and its root-mean-square error in a change, were: density 1% low and 5% (45 cases); Young's modulus 18% low and 21% (29 cases); index 1% high and 3% (34 cases); dielectric constant κ 3% low and 37% (76 cases); Tauc gap 13% low and 23% (31 cases, and 1 with no value). Over amorphous materials of all sorts, they were 1% high and 2% for 50 bond lengths, and 1% high and 13% for 53 coordination numbers. No formation energy or thermal conductivity was compared.", "properties": {"density": {"bar": "met", "least_change_taken_as_resolved": "12%"}, "Young's modulus": {"bar": "missed, with an error in a change of 21% (23% among films), against a bar of 11% and 64% for predicting no change", "least_change_taken_as_resolved": "26%"}, "refractive index": {"bar": "missed, with an error in a change of 4.1% among films, against a bar of 3.5% and 19% for predicting no change", "least_change_taken_as_resolved": "7%"}, "dielectric constant κ": {"bar": "missed, with an error in a change of 37% (45% among films), against a bar of 15% and 90% for predicting no change", "least_change_taken_as_resolved": "57%"}, "mean bond length": {"bar": "missed, with an error in a change of 2.7% among films, against a bar of 2% and 22% for predicting no change", "least_change_taken_as_resolved": "4%"}, "mean coordination number": {"bar": "missed, with an error in a change of 13% (15% among films), against a bar of 10% and 69% for predicting no change", "least_change_taken_as_resolved": "17%"}}}, "atoms_in_the_cell": {"O": 59, "Si": 7, "Sn": 12, "Zn": 21}, "density_g_per_cm3": 5.34, "youngs_modulus_gpa": 92.129, "mean_coordination": 4.65, "mean_bond_length_angstrom": 1.955, "formation_energy_ev_per_atom": -1.919, "bulk_modulus_gpa": 77.726, "shear_modulus_gpa": 35.368, "failures": [], "structure_from_the_learned_potential": {"cubic_cell_side_angstrom": 10.727, "positions_angstrom": {"O": [[0.174, 7.663, 6.504], [9.322, 7.054, 3.065], [9.129, 3.223, 0.628], [1.141, 2.761, 4.045], [0.786, 10.584, 6.354], [3.835, 9.248, 3.749], [7.879, 7.506, 8.287], [6.595, 5.226, 6.702], [6.972, 9.872, 10.361], [9.894, 3.85, 6.142], [0.965, 5.342, 2.796], [7.54, 7.246, 0.253], [10.238, 6.201, 0.615], [9.326, 10.531, 8.096], [8.855, 9.452, 5.397], [5.539, 3.078, 7.828], [2.165, 2.764, 6.845], [2.227, 7.035, 8.158], [3.804, 0.475, 7.211], [4.057, 5.325, 7.312], [1.742, 3.629, 1.025], [3.763, 7.127, 10.225], [3.768, 9.944, 10.347], [4.217, 0.534, 1.948], [8.263, 1.925, 8.965], [3.023, 8.657, 6.313], [8.436, 6.473, 5.462], [5.296, 0.606, 4.492], [10.273, 0.706, 10.405], [1.277, 1.03, 1.779], [2.352, 1.806, 9.783], [4.828, 3.535, 5.462], [3.739, 4.053, 10.108], [3.255, 5.749, 1.567], [10.482, 8.164, 9.487], [4.057, 6.43, 4.625], [9.739, 9.204, 1.508], [1.652, 9.937, 8.731], [6.271, 6.015, 3.074], [5.975, 1.727, 0.036], [6.734, 4.353, 0.003], [2.035, 8.097, 1.294], [4.832, 7.764, 1.679], [6.583, 3.253, 2.941], [9.208, 4.139, 3.387], [5.059, 8.327, 8.199], [6.443, 0.033, 6.885], [3.322, 3.872, 3.247], [6.044, 8.472, 5.467], [0.114, 1.972, 8.183], [8.142, 1.253, 5.149], [1.385, 4.337, 9.234], [9.384, 5.05, 8.599], [2.619, 0.639, 4.08], [6.785, 9.184, 3.085], [0.766, 8.33, 3.835], [8.221, 1.086, 2.146], [10.599, 0.503, 3.662], [1.555, 5.127, 5.879]], "Si": [[1.272, 1.31, 3.417], [3.413, 7.275, 1.072], [5.262, 4.336, 6.837], [2.327, 4.619, 2.225], [9.682, 1.145, 8.993], [4.111, 0.096, 3.48], [2.282, 3.365, 10.224]], "Sn": [[0.035, 9.114, 7.808], [0.222, 7.583, 1.963], [7.066, 10.267, 4.891], [9.145, 6.79, 9.703], [2.847, 6.662, 6.23], [7.266, 2.638, 1.203], [0.621, 3.937, 7.45], [3.231, 8.644, 8.94], [10.006, 0.434, 1.599], [2.003, 0.992, 7.765], [5.257, 7.788, 3.669], [9.808, 7.822, 4.863]], "Zn": [[5.379, 3.191, 9.717], [5.224, 1.596, 6.492], [1.973, 9.435, 4.901], [0.109, 4.402, 4.454], [6.472, 8.198, 9.477], [10.101, 4.533, 1.616], [9.861, 0.488, 5.547], [5.155, 4.401, 3.649], [2.78, 3.456, 5.117], [3.2, 5.62, 9.096], [7.753, 8.924, 1.384], [8.182, 2.59, 3.896], [8.516, 5.011, 6.785], [6.922, 7.219, 6.654], [8.058, 5.657, 3.68], [6.405, 5.937, 1.111], [8.409, 3.763, 9.621], [4.781, 9.547, 6.68], [2.654, 0.438, 0.537], [5.389, 10.64, 0.455], [7.24, 0.119, 8.634]]}}, "structure_relaxed_by_dft": {"cubic_cell_side_angstrom": 10.699, "positions_angstrom": {"O": [[0.197, 7.645, 6.48], [9.285, 7.045, 3.036], [9.113, 3.192, 0.607], [1.112, 2.785, 4.013], [0.796, 10.577, 6.337], [3.815, 9.237, 3.749], [7.884, 7.479, 8.264], [6.557, 5.222, 6.689], [6.981, 9.827, 10.353], [9.831, 3.771, 6.108], [0.979, 5.39, 2.796], [7.537, 7.198, 0.254], [10.253, 6.16, 0.588], [9.291, 10.502, 8.055], [8.846, 9.427, 5.375], [5.513, 3.07, 7.811], [2.135, 2.782, 6.833], [2.193, 7.022, 8.157], [3.796, 0.497, 7.175], [4.009, 5.305, 7.287], [1.708, 3.646, 1.038], [3.79, 7.097, 10.188], [3.778, 9.907, 10.322], [4.21, 0.541, 1.943], [8.219, 1.922, 8.927], [3.008, 8.648, 6.322], [8.429, 6.436, 5.442], [5.29, 0.619, 4.483], [10.219, 0.683, 10.375], [1.279, 1.025, 1.769], [2.34, 1.802, 9.765], [4.809, 3.519, 5.445], [3.725, 4.042, 10.121], [3.282, 5.744, 1.577], [10.457, 8.16, 9.476], [4.007, 6.428, 4.613], [9.745, 9.159, 1.501], [1.654, 9.921, 8.718], [6.239, 6.004, 3.072], [5.973, 1.69, 0.026], [6.713, 4.334, 10.691], [2.045, 8.082, 1.269], [4.844, 7.77, 1.667], [6.574, 3.254, 2.928], [9.195, 4.133, 3.35], [5.061, 8.293, 8.169], [6.432, 0.027, 6.869], [3.312, 3.851, 3.241], [6.034, 8.442, 5.449], [0.107, 1.973, 8.175], [8.115, 1.261, 5.151], [1.379, 4.329, 9.212], [9.396, 5.019, 8.535], [2.618, 0.677, 4.08], [6.77, 9.173, 3.076], [0.784, 8.292, 3.83], [8.208, 1.083, 2.163], [10.576, 0.501, 3.659], [1.49, 5.131, 5.868]], "Si": [[1.266, 1.327, 3.402], [3.429, 7.267, 1.059], [5.225, 4.326, 6.823], [2.327, 4.631, 2.23], [9.638, 1.139, 8.963], [4.095, 0.115, 3.481], [2.261, 3.359, 10.212]], "Sn": [[0.042, 9.096, 7.792], [0.249, 7.53, 1.96], [7.057, 10.24, 4.878], [9.145, 6.758, 9.671], [2.793, 6.658, 6.217], [7.252, 2.618, 1.194], [0.566, 3.934, 7.444], [3.23, 8.618, 8.911], [9.982, 0.414, 1.597], [2.0, 1.002, 7.744], [5.235, 7.769, 3.665], [9.786, 7.793, 4.842]], "Zn": [[5.341, 3.154, 9.697], [5.23, 1.598, 6.445], [1.957, 9.432, 4.902], [0.091, 4.422, 4.454], [6.465, 8.162, 9.459], [10.099, 4.492, 1.589], [9.833, 0.509, 5.555], [5.142, 4.388, 3.639], [2.758, 3.438, 5.106], [3.177, 5.598, 9.081], [7.761, 8.862, 1.401], [8.189, 2.582, 3.881], [8.46, 4.948, 6.732], [6.906, 7.203, 6.644], [8.033, 5.639, 3.649], [6.368, 5.915, 1.102], [8.373, 3.76, 9.576], [4.774, 9.53, 6.661], [2.662, 0.435, 0.535], [5.397, 10.573, 0.49], [7.188, 0.13, 8.638]]}}, "run_times": ["melt and quench on the learned potential PET-MAD-S 1.6 (with VASP's single points, to correct its pressure), 6 runs (99 to 101 atoms): 2,065 to 3,728 s each on 16 vCPUs (AMD EPYC, Intel Xeon).", "r²SCAN+rVV10 relaxation in VASP, 6 runs (99 to 101 atoms): 922 to 3,134 s each on 16 vCPUs (AMD EPYC, Intel Xeon).", "r²SCAN response to a field in VASP, 4 runs (99 to 101 atoms): 1,784 to 3,048 s each on 16 vCPUs (AMD EPYC).", "r²SCAN+rVV10 force constants in VASP, 4 runs (99 to 101 atoms): 1,553 to 2,542 s each on 16 vCPUs (AMD EPYC).", "r²SCAN+rVV10 elastic constants in VASP, 6 runs (99 to 101 atoms): 2,303 to 7,454 s each on 16 vCPUs (AMD EPYC).", "HSE06 levels in VASP, 4 runs (99 to 101 atoms): 186 to 332 s each on 16 vCPUs (AMD EPYC, Intel Xeon).", "r²SCAN optical spectrum in VASP, 4 runs (99 to 101 atoms): 1,479 to 2,586 s each on 16 vCPUs (AMD EPYC)."]}